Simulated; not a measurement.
{"formula": "CsKNi(CN)4", "space_group": "C2/c", "property": "effective masses", "method": {"name": "r²SCAN without spin–orbit coupling or phonons, as the bare bands' conductivity masses, averaged over each edge's carriers at 300 K", "program": "The DFT code and BoltzTraP2 26.3.1"}, "notes": ["A carrier's mass is the harmonic mean over directions.", "The distance to the next band is the least at one k-point, among the states within 0.1 eV of the edge.", "Values are capped at 50 mₑ. A heavier mass is only rough, and the interpolation's noise can make it far too light.", "Coordinates of k are in the reciprocal axes of the conventional cell.", "The remaining notes are on the crystal's structure and ground state.", "The gap in r²SCAN is typically 20 to 30% too narrow, by our tests."], "caution": "Some of these results are doubtful; see the notes after them.", "values": {"electron_mass_mₑ": 7.4, "electron_masses_by_direction_mₑ": {"at 8° from a": 4.7, "at 8° from the normal to the ab plane": 8.1, "along b": 15}, "electron_density_of_states_mass_mₑ": 7.9, "effective_density_of_conduction_states_at_300_K_per_cm3": 5.5e+20, "conduction_bottom_at": "near k = (0.07, 0.07, 0.33)", "distance_to_the_next_conduction_band_eV": 0.0, "hole_mass_mₑ": 14, "hole_masses_by_direction_mₑ": {"at 12° from the normal to the bc plane": 4.6, "at 12° from c": "over 50", "along b": "over 50"}, "hole_density_of_states_mass_mₑ": 16, "effective_density_of_valence_states_at_300_K_per_cm3": 1.6e+21, "valence_top_at": "zone-boundary point k = (0, 1, 0)", "distance_to_the_next_valence_band_eV": 0.01}, "structure": {"cell": {"a": 10.089, "b": 13.838, "c": 7.355, "beta": 123.52}, "sites": [["Cs", "4e", 0, 0.126, 0.25], ["K", "4e", 0, 0.4879, 0.25], ["Ni", "4c", 0.25, 0.25, 0], ["C", "8f", 0.1609, 0.305, 0.7302], ["C", "8f", 0.2299, 0.1318, 0.8731], ["N", "8f", 0.1067, 0.3393, 0.5584], ["N", "8f", 0.2213, 0.0583, 0.7898]], "relaxed_in": "r²SCAN", "starting_structure": "a calculated one from the Open Quantum Materials Database"}, "ground_state": {"method": "r²SCAN", "program": "dft", "energy_above_hull_meV_per_atom": 63, "magnetic_order": "none"}, "notes_on_the_results": {"notes": ["Holes, whose edge lies at the zone-boundary point k = (0, 1, 0): 4.62 mₑ at 12° from the normal to the bc plane, 720 at 12° from c and over 2000 along b, with a harmonic mean of 13.7. Their density-of-states mass, with all bands and valleys, is 16.3 mₑ. At the edge's own wavevector, the next band lies 0.21 eV lower. Among the states within 0.1 eV of the edge, that vertical distance falls to about 0.01 eV.", "HSE06 puts the conduction bottom near k = (0, 0, 0.22), so the electrons' masses may differ from these.", "The remaining notes are on the crystal's structure and ground state.", "The crystal's relaxation began in space group P-1 with 22 atoms in the primitive cell, and ended within 0.03 Å of the higher symmetry of space group C2/c."], "on_the_method": {"known_error": "We have no test on bands as narrow as its electrons' and holes', whose masses depend strongly on the functional, and whose real carriers often hop as small polarons."}}, "run_times": {"this_property": ["r²SCAN single point with band energies, 5 runs (22 atoms, 3×3×3 k-mesh): from 15 s (bands at 76 k-points) to 29 s (bands at 320 k-points) on 16 vCPUs (AMD EPYC), summing to 2.1 min.", "r²SCAN single point with band energies (22 atoms, 3×3×3 k-mesh, bands at 1 k-point): 24 s on 4 vCPUs (AMD EPYC).", "BoltzTraP2, band interpolation and Boltzmann transport (22 atoms, 6 bands, 600 irreducible k-points): 8 s on 4 vCPUs (Intel Xeon).", "Together these used 35 vCPU-minutes."]}}